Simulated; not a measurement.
{"formula": "Ti4Ge3Si", "space_group": "P2_1/m", "property": "barrier to an atom's migration", "of": {"atom": "Ge", "mechanism": "vacancy", "path": "the easiest"}, "method": {"name": "r²SCAN in a supercell, on paths from nudged elastic bands in the learned potential PET-MAD", "program": "The DFT code, with UPET 0.3.1 and ASE 3.30 for the paths", "known_error": "For vacancies in eight pure metals in our tests, plain r²SCAN missed measured barriers by 0.12 eV on average."}, "notes": ["The barrier is the least energy, above the lowest form of one isolated vacancy, at which the hops that were found join into an endless path. The energy to make the vacancy, its binding to other defects, and zero-point motion are left out.", "The supercell has 64 atoms and repeats every 9.0 Å, with the crystal's lattice held. The vacancy is neutral, since the crystal is a metal.", "The potential's own values and the size corrections come from structures that the learned potential PET-MAD relaxed and DFT didn't. The potential was trained on r²SCAN.", "Only hops between Ge's own sites were tried, though in an alloy a path through another element's may be lower.", "Each energy has its own size correction, for the strain between the defect and its periodic copies, which the potential finds in a cell of 256 atoms.", "An element's sites are numbered in the order in which the structure lists them.", "Fixed settings of the search for hops, unless a run says otherwise: BFGS relaxes the defect's forms to 0.015 eV/Å or for 150 steps, whichever comes first. A band starts with 5 to 9 images between its ends, and has springs of 1 eV/Å² and the improved tangent. FIRE moves it to 0.3 eV/Å or for 25 steps, and then, with its top image climbing and looser limits for the others, to 0.04 eV/Å or for 80 steps. A band that passes a resting place is split there. A top image that hasn't settled is then moved on its own, by BFGS. A hop is given up if its ends relax to other places, if over 0.12 eV/Å is left on its top image, or if an atom jumps over 2.2 Å between images. In a larger cell BFGS relaxes each form and saddle to 0.01 eV/Å or for 110 steps, with a saddle kept from moving along its band. Any band still running 120 minutes into the search is stopped, and so is any relaxation at 180 minutes.", "Fixed settings of DFT's correction of a hop: it takes up to 10 quasi-Newton steps, which start from the potential's force constants and move no atom over 0.2 Å. They end once the next is predicted to change the energy by under 0.02 eV, or 0.06 after the last that is allowed, and that change is added. A saddle whose first forces reach 0.15 eV/Å (rms) is also tested by a step off it, if any step is left."], "caution": "Some of these results are doubtful; see the notes after them.", "structure": {"cell": {"a": 5.078, "b": 3.701, "c": 13.306, "beta": 90.22}, "sites": [["Ti", "2e", 0.1244, 0.25, 0.3367], ["Ti", "2e", 0.1334, 0.25, 0.8349], ["Ti", "2e", 0.3629, 0.25, 0.5926], ["Ti", "2e", 0.3672, 0.25, 0.0892], ["Ge", "2e", 0.6518, 0.25, 0.7735], ["Ge", "2e", 0.8376, 0.25, 0.5248], ["Ge", "2e", 0.8414, 0.25, 0.0261], ["Si", "2e", 0.6491, 0.25, 0.2731]], "relaxed_in": "r²SCAN", "starting_structure": "an ordered model of a disordered alloy, made by putting other elements into a structure from the Materials Project or the Crystallography Open Database and relaxing it with the learned potential PET-OMat"}, "values": {"barrier_eV": 0.68, "path_crosses_the_crystal": "along b", "hops_calculated_in_DFT": [{"between": "Ge3 and Ge3", "length_Å": 2.55, "saddle_above_the_lowest_form_eV": 0.68}], "neighbours_of_the_moving_atom": {"at_the_limiting_saddle": "4 Ti at 2.51 to 2.56 Å and 2 Ge at 2.76 Å", "nearest_other_atom_there": "Ti at 3.42 Å", "nearest_Ti_there_had_they_not_moved": "2.39 to 2.48 Å", "nearest_Ti_when_it_is_on_its_lattice_site": "7 at 2.55 to 2.95 Å"}, "size_correction_in_the_barrier_eV": 0.02, "by_the_learned_potential_alone": {"barrier_eV": 0.73, "energies_along_the_limiting_hop_without_size_correction_eV": [0.0, 0.21, 0.57, 0.71, 0.54, 0.19, 0.02], "limiting_hop_bows_by_Å": 0.0}}, "ground_state": {"method": "r²SCAN", "program": "dft", "energy_above_hull_meV_per_atom": 32, "magnetic_order": "none"}, "notes_on_the_results": {"notes": ["As the potential relaxes it, without DFT, the vacancy is lowest at Ge3. It is 0.16 eV higher at Ge2 and 0.45 eV higher at Ge1.", "On the potential's vacancy and saddle, r²SCAN found forces of 0.08 eV/Å (rms). Relaxing them in r²SCAN moved atoms by up to 0.04 Å. That took 1 step for the vacancy and 1 step for the saddle.", "No barrier is given for all three directions, since the search in the learned potential failed to reach the saddle of a hop that may decide the barrier, and a second search, in PET-OMat, gave no sound path either.", "In the supercell the potential has 0.71 eV for the saddle that limits its own easiest path, and on the same structures, with no atom moved, a second potential, PET-OMat, has 0.65 eV.", "The search follows a limited number of forms and hops, and can miss a lower path. Of 20 candidate hops, 8 were followed to a saddle."]}, "run_times": {"this_property": ["The learned potential PET-MAD, relaxations and nudged elastic bands for a vacancy's hops (63 atoms, at least 8 paths, minima and saddles relaxed again with 255 atoms): 9.3 min on 16 vCPUs (Intel Xeon).", "The learned potential PET-MAD, finite-difference Hessian to precondition DFT's steps, 2 runs (63 atoms): 47 to 62 s each on 4 vCPUs.", "r²SCAN single point, 4 runs (63 atoms, 63 k-points): 68 s to 1.8 min each on 16 vCPUs (AMD EPYC), summing to 5.8 min.", "Together these used 4.2 vCPU-hours."]}}